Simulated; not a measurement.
{"formula": "AlN", "space_group": "P6_3mc", "property": "a dopant's or impurity's charge states, levels and formation energy", "of": {"defect": "Pd on Al's site"}, "series": ["Guests on Al's site in AlN (P6_3mc)", "Pd on Al's site in different crystals"], "results": {"r²SCAN": {"method": {"name": "r²SCAN supercell at one k-point, searched from several starting structures in PBEsol, corrected for its size, and set against HSE06's band edges, with the energies of the states that are stable or nearly so from a larger supercell of 156 atoms", "program": "VASP 6.6.1 for the supercells and the alignment of the band edges, and our DFT code for the host's permittivities, gap in HSE06 and competing phases, with our own scripts for the search, the relaxations and the size correction", "known_error": "As it's run here, against 33 measured levels of 4d and 5d metals on a site (21 in Si or Ge), this method was 0.18 eV off on average, or 14% of the gap (35% at worst), and mostly too high, where guessing mid-gap is 26% off. Any that it didn't find in the gap (5) count as at its edge. That passed our mark. The tests of the method as it's run here weren't blind: the calculation, and our rules for which values count, were refined after results on those cases had been seen, though nothing was fitted to them. Formation energies were checked only for 8 interstitial 3d metals in Si, and were 0.43 eV (16%) from measured ones on average, and mostly too low.", "formation_energies": "They are VASP's, all lowered by 0.06 eV, which is our DFT code's difference from it on single points at a charge of −1, each with its own elements. That is because VASP's PAW files here are lighter."}, "values": {"host_band_gap_in_HSE06_eV": 5.6, "stable_charges": [2, 1, 0, -1, -2, -3], "transition_levels": [{"charges": "+2/+1", "above_valence_band_eV": 0.48, "below_conduction_band_eV": 5.11}, {"charges": "+1/0", "above_valence_band_eV": 1.42, "below_conduction_band_eV": 4.17}, {"charges": "0/-1", "above_valence_band_eV": 2.78, "below_conduction_band_eV": 2.82}, {"charges": "-1/-2", "above_valence_band_eV": 3.75, "below_conduction_band_eV": 1.85}, {"charges": "-2/-3", "above_valence_band_eV": 4.44, "below_conduction_band_eV": 1.16}], "formation_energy_with_fermi_level_at_valence_band_top_eV": {"+3": 3.5, "+2": 3.36, "+1": 3.84, "0": 5.27, "-1": 8.05, "-2": 11.8, "-3": 16.24}, "formation_energy_with_fermi_level_in_mid_gap_eV": 5.25, "growth_for_these_energies": {"favours_the_defect": "most", "chemical_potentials_from_elements_at_0_K_eV": {"Pd": -0.13, "Al": -2.23}, "in_equilibrium_with": ["N₂ gas at 1000 K and 1 bar", "solid Pd₅Al₂ (structure by analogy)"]}, "unpaired_electrons": {"+2": 1, "+1": 2, "0": 3, "-1": 2, "-2": 1, "-3": 0}, "capture_of_a_carrier": {"charge_before": 0, "captures": "electron", "zero_phonon_line_eV": 2.82, "relaxation_energy_eV": 0.54, "mean_phonon_energy_meV": 85, "huang_rhys_factor": 6.4, "classical_barrier_to_nonradiative_capture_eV": 2.38, "emission_peak_if_radiative_eV": 2.27, "emission_width_at_300_K_eV": 0.52}}, "bader_charges": {"method": "Bader's partition of r²SCAN's density in our DFT code, on VASP's structures and spins, in units of e. They are usually much smaller than formal charges.", "by_the_cell's_charge": {"+2": {"guest": 0.99, "atom_that_it_replaces": 2.5, "nearest_neighbours": [{"element": "N", "count": 4, "mean_charge": -1.82, "in_the_perfect_crystal": -2.5}]}, "+1": {"guest": 0.87, "atom_that_it_replaces": 2.5, "nearest_neighbours": [{"element": "N", "count": 4, "mean_charge": -1.96, "in_the_perfect_crystal": -2.5}]}, "0": {"guest": 0.75, "atom_that_it_replaces": 2.5, "nearest_neighbours": [{"element": "N", "count": 4, "mean_charge": -2.09, "in_the_perfect_crystal": -2.5}]}, "−1": {"guest": 0.54, "atom_that_it_replaces": 2.5, "nearest_neighbours": [{"element": "N", "count": 4, "mean_charge": -2.22, "in_the_perfect_crystal": -2.5}]}, "−2": {"guest": 0.17, "atom_that_it_replaces": 2.5, "nearest_neighbours": [{"element": "N", "count": 4, "mean_charge": -2.31, "in_the_perfect_crystal": -2.5}]}, "−3": {"guest": -0.29, "atom_that_it_replaces": 2.5, "nearest_neighbours": [{"element": "N", "count": 4, "mean_charge": -2.38, "in_the_perfect_crystal": -2.5}]}}}, "second_code": {"method": "Our DFT code repeated the stable states in r²SCAN as single points on VASP's structures and spins, with its own PAW files and its own energies of the elements. It then searched each for a lower electronic state, with the spin free and the atoms held. The structures, the band edges, any change in a larger supercell and any hydrogen-like estimate are taken from the first calculation, so those aren't checked.", "levels_above_valence_band": {"(+2/+1)": {"VASP_eV": 0.48, "dft_eV": 0.49, "difference_as_percent_of_the_gap": 0.1}, "(+1/0)": {"VASP_eV": 1.42, "dft_eV": 1.42, "difference_as_percent_of_the_gap": -0.1}, "(0/−1)": {"VASP_eV": 2.78, "dft_eV": 2.75, "difference_as_percent_of_the_gap": -0.6}, "(−1/−2)": {"VASP_eV": 3.75, "dft_eV": 3.73, "difference_as_percent_of_the_gap": -0.3}, "(−2/−3)": {"VASP_eV": 4.44, "dft_eV": 4.43, "difference_as_percent_of_the_gap": -0.2}}, "formation_energy_from_the_elements_in_mid_gap": {"VASP_eV": 7.4, "dft_eV": 7.34, "difference_as_percent": -0.9}, "search_by_charge": {"+2": "It found no state more than 0.05 eV lower.", "+1": "It found no state more than 0.05 eV lower.", "0": "It found no state more than 0.05 eV lower.", "−1": "It found no state more than 0.05 eV lower.", "−2": "It found no state more than 0.05 eV lower.", "−3": "It found no state more than 0.05 eV lower."}}, "g0w0": {"method": "Our DFT code ran G₀W₀ from r²SCAN, without spin–orbit coupling, on the host's own cell, with a k-mesh of 5×5×3, and on the defect's closed shells, with the supercell's 64 sites and one k-point. A closed shell's quasiparticle gives the level with the atoms held, and our own code corrects that for the cell's size, taking its charge as a point. VASP's energy of the relaxation that follows is added where an electron leaves, and subtracted where one arrives. A level that takes several electrons at once is the mean of its steps. These levels weren't converged in the cell's size or checked against measurements, and a d or f level can depend strongly on the functional from which G₀W₀ starts.", "host's_gap_eV": 6.4, "levels": {"(−2/−3)": {"r²SCAN's_level_as_percent_of_HSE06's_gap": 79, "G₀W₀'s_level_above_its_valence_band_eV": 4.83, "as_percent_of_its_gap": 75, "steps": [{"from_charge": -3, "to_charge": -2, "G₀W₀'s_level_with_the_atoms_held_eV": 4.23, "r²SCAN's_relaxation_energy_eV": 0.57, "change_in_a_larger_supercell_eV": 0.02}]}}}}, "HSE06": {"method": {"name": "HSE06 supercell at one k-point, with the atoms relaxed from where r²SCAN left them after a search in PBEsol, and corrected for its size, with r²SCAN's changes of energy in a larger supercell of 156 atoms", "program": "Our DFT code, after the semilocal runs in VASP 6.6.1, with our own scripts for the search, the relaxations and the size correction", "known_error": "As it's run here, against 33 measured levels of 4d and 5d metals on a site (21 in Si or Ge), this method was 0.12 eV off on average, or 10% of the gap (32% at worst), and mostly too high, where guessing mid-gap is 26% off. Any that it didn't find in the gap (6) count as at its edge. That passed our mark. The tests of the method as it's run here weren't blind: the calculation, and our rules for which values count, were refined after results on those cases had been seen, though nothing was fitted to them."}, "values": {"host_band_gap_eV": 5.6, "stable_charges": [2, 1, 0, -1, -2, -3], "transition_levels": [{"charges": "+2/+1", "above_valence_band_eV": 0.15, "below_conduction_band_eV": 5.44}, {"charges": "+1/0", "above_valence_band_eV": 1.13, "below_conduction_band_eV": 4.46}, {"charges": "0/-1", "above_valence_band_eV": 2.48, "below_conduction_band_eV": 3.12}, {"charges": "-1/-2", "above_valence_band_eV": 3.53, "below_conduction_band_eV": 2.07}, {"charges": "-2/-3", "above_valence_band_eV": 4.37, "below_conduction_band_eV": 1.23}], "capture_of_a_carrier": {"charge_before": 0, "captures": "electron", "zero_phonon_line_eV": 3.12, "relaxation_energy_eV": 0.58, "mean_phonon_energy_meV": 85, "huang_rhys_factor": 6.8, "classical_barrier_to_nonradiative_capture_eV": 2.78, "emission_peak_if_radiative_eV": 2.54, "emission_width_at_300_K_eV": 0.54}}}, "DD-RSH-CAM": {"method": {"name": "DD-RSH-CAM supercell at one k-point, with the atoms relaxed from where r²SCAN left them after a search in PBEsol, and corrected for its size, with r²SCAN's changes of energy in a larger supercell of 156 atoms", "program": "Our DFT code, after the semilocal runs in VASP 6.6.1, with our own scripts for the search, the relaxations and the size correction", "known_error": "As it's run here, against 31 measured levels of 4d and 5d metals on a site (21 in Si or Ge), this method was 0.17 eV off on average, or 13% of the gap (32% at worst), and mostly too high, where guessing mid-gap is 25% off. Any that it didn't find in the gap (6) count as at its edge. That passed our mark. It gave no value for 2 more. The tests of the method as it's run here weren't blind: the calculation, and our rules for which values count, were refined after results on those cases had been seen, though nothing was fitted to them."}, "values": {"host_band_gap_eV": 6.4, "stable_charges": [2, 1, 0, -1, -2, -3], "transition_levels": [{"charges": "+2/+1", "above_valence_band_eV": 0.54, "below_conduction_band_eV": 5.86}, {"charges": "+1/0", "above_valence_band_eV": 1.46, "below_conduction_band_eV": 4.94}, {"charges": "0/-1", "above_valence_band_eV": 2.97, "below_conduction_band_eV": 3.43}, {"charges": "-1/-2", "above_valence_band_eV": 4.17, "below_conduction_band_eV": 2.22}, {"charges": "-2/-3", "above_valence_band_eV": 5.2, "below_conduction_band_eV": 1.19}], "capture_of_a_carrier": {"charge_before": 0, "captures": "electron", "zero_phonon_line_eV": 3.43, "relaxation_energy_eV": 0.62, "mean_phonon_energy_meV": 86, "huang_rhys_factor": 7.2, "classical_barrier_to_nonradiative_capture_eV": 3.17, "emission_peak_if_radiative_eV": 2.81, "emission_width_at_300_K_eV": 0.57}}}}, "agreement": "The functionals r²SCAN, HSE06 and DD-RSH-CAM agree that this defect can turn positive (a donor level) or negative (an acceptor level), and that it is stable at a charge of +2, +1, 0, −1, −2 and −3. A level counts here however deep it is, and needn't dope the crystal. Of the levels that can be compared, (+2/+1) differs most: r²SCAN, HSE06 and DD-RSH-CAM put it 9%, 3% and 8% of the way up their gaps, and differ by 6% of the gap. These results aren't independent: the hybrids start from r²SCAN's structures and spins, or from each other's, and try no other charge, and r²SCAN takes HSE06's band edges.", "formation_energy_from_the_elements_in_mid_gap": {"about": "The guest comes from its element at 0 K, and any atom that it replaces returns to its own, so no compound limits their chemical potentials. The Fermi level is in the middle of HSE06's gap, and each method has its own lowest charge there. The elements have r²SCAN's structures and magnetic orders in each method, but for weak moments and moves worth under 0.05 eV, and any change that r²SCAN found in a larger supercell is added in each. Unless it's noted otherwise, the r²SCAN and rev-vdW-DF2 values are VASP's, shifted by our DFT code's difference from it on single points in r²SCAN. The HSE06 value comes from the same code and supercells as its levels, with no dispersion forces. The rev-vdW-DF2 value comes from single points in VASP on r²SCAN's structures and spins, at each charge within 0.5 eV of the lowest in r²SCAN. HSE06's and rev-vdW-DF2's formation energies haven't been checked against measurements. HSE06's value rests on elemental Pd, and a hybrid is poorly suited to a metal with partly filled d bands.", "r²SCAN": {"program": "VASP, shifted towards our DFT code", "charge": -1, "energy_eV": 7.34}, "HSE06": {"program": "our DFT code", "charge": -1, "energy_eV": 6.96, "by_charge_with_fermi_level_at_valence_band_top_eV": {"+2": 5.99, "+1": 6.14, "0": 7.28, "−1": 9.76, "−2": 13.29, "−3": 17.65}}, "rev-vdW-DF2": {"program": "VASP, shifted towards our DFT code", "charge": -1, "energy_eV": 7.23}, "agreement": {"on_the_sign": "they agree", "spread_eV": 0.38, "spread_as_percent_of_the_mean_size": 5}}, "explaining_quantities": {"about": "These are for the first supercell, and the charges that came out stable, except those whose energy is only an estimate. Each functional relaxes from the last one's structure, and stops once it's predicted to gain under 8 meV more (16 in r²SCAN, after its first step), so distances may be a few hundredths of an Å off its own minimum, or still the last one's. One k-point can split bonds that should be equal, by as much as 6% for a soft centre in a narrow gap, and so a splitting of that size doesn't show a real distortion. A guest's move off its site may be false too. Orbitals are Kohn–Sham ones at the supercell's one k-point, which misses the band edges, and count from that functional's own valence-band top with no correction for the cell's charge, so they aren't transition levels. The nearest atoms needn't all be bonded.", "host_band_edges_on_r²SCAN's_structure_with_the_mean_potentials_aligned": {"r²SCAN": {"valence_band_top_eV": 0.0, "conduction_band_bottom_eV": 4.91}, "HSE06": {"valence_band_top_eV": -0.65, "conduction_band_bottom_eV": 4.95}}, "host_static_permittivity_in_r²SCAN_principal_values": [7.8, 7.8, 9.2], "r²SCAN": {"moments_and_shares": "within VASP's atomic spheres", "nearest_atoms_of_the_replaced_atom_Å": {"N": [1.89, 1.89, 1.89, 1.9]}, "by_charge": {"+2": {"nearest_atoms_Å": {"N": [1.99, 1.99, 2.01, 2.02]}, "guest_off_its_site_Å": 0.11, "largest_move_of_a_host_atom_Å": 0.18, "the_cell's_moment_μB": 1, "moment_on_the_guest_μB": 0.39, "highest_filled_orbital": {"eV": 0.12, "percent_on_the_guest": 42}, "lowest_empty_orbital": {"eV": 0.6, "percent_on_the_guest": 45}}, "+1": {"nearest_atoms_Å": {"N": [2.02, 2.06, 2.06, 2.06]}, "guest_off_its_site_Å": 0.09, "largest_move_of_a_host_atom_Å": 0.2, "the_cell's_moment_μB": 2, "moment_on_the_guest_μB": 0.8, "highest_filled_orbital": {"eV": 0.51, "percent_on_the_guest": 43}, "lowest_empty_orbital": {"eV": 1.1, "percent_on_the_guest": 49}}, "0": {"nearest_atoms_Å": {"N": [2.09, 2.09, 2.09, 2.11]}, "guest_off_its_site_Å": 0.0, "largest_move_of_a_host_atom_Å": 0.22, "the_cell's_moment_μB": 3, "moment_on_the_guest_μB": 1.34, "highest_filled_orbital": {"eV": 0.9, "percent_on_the_guest": 46}, "lowest_empty_orbital": {"eV": 1.96, "percent_on_the_guest": 60}}, "-1": {"nearest_atoms_Å": {"N": [2.15, 2.15, 2.16, 2.16]}, "guest_off_its_site_Å": 0.07, "largest_move_of_a_host_atom_Å": 0.34, "the_cell's_moment_μB": 2, "moment_on_the_guest_μB": 1.06, "highest_filled_orbital": {"eV": 1.89, "percent_on_the_guest": 63}, "lowest_empty_orbital": {"eV": 2.47, "percent_on_the_guest": 66}}, "-2": {"nearest_atoms_Å": {"N": [2.16, 2.17, 2.19, 2.39]}, "guest_off_its_site_Å": 0.33, "largest_move_of_a_host_atom_Å": 0.54, "the_cell's_moment_μB": 1, "moment_on_the_guest_μB": 0.59, "highest_filled_orbital": {"eV": 2.28, "percent_on_the_guest": 69}, "lowest_empty_orbital": {"eV": 2.82, "percent_on_the_guest": 71}}, "-3": {"nearest_atoms_Å": {"N": [2.18, 2.31, 2.32, 2.37]}, "guest_off_its_site_Å": 0.39, "largest_move_of_a_host_atom_Å": 0.65, "the_cell's_moment_μB": 0, "highest_filled_orbital": {"eV": 2.65, "percent_on_the_guest": 74}, "lowest_empty_orbital": {"eV": 5.74, "percent_on_the_guest": 10}}}}, "HSE06": {"moments_and_shares": "Hirshfeld's and Voronoi's, in our DFT code", "nearest_atoms_of_the_replaced_atom_Å": {"N": [1.89, 1.89, 1.89, 1.9]}, "by_charge": {"+2": {"nearest_atoms_Å": {"N": [1.95, 1.95, 1.99, 1.99]}, "guest_off_its_site_Å": 0.12, "largest_move_of_a_host_atom_Å": 0.17, "the_cell's_moment_μB": 1, "moment_on_the_guest_μB": 0.36, "highest_filled_orbital": {"eV": -0.07, "percent_on_the_guest": 24}, "lowest_empty_orbital": {"eV": 1.44, "percent_on_the_guest": 34}}, "+1": {"nearest_atoms_Å": {"N": [1.99, 2.03, 2.04, 2.04]}, "guest_off_its_site_Å": 0.1, "largest_move_of_a_host_atom_Å": 0.18, "the_cell's_moment_μB": 2, "moment_on_the_guest_μB": 0.81, "highest_filled_orbital": {"eV": 0.35, "percent_on_the_guest": 27}, "lowest_empty_orbital": {"eV": 2.0, "percent_on_the_guest": 38}}, "0": {"nearest_atoms_Å": {"N": [2.07, 2.07, 2.07, 2.09]}, "guest_off_its_site_Å": 0.01, "largest_move_of_a_host_atom_Å": 0.18, "the_cell's_moment_μB": 3, "moment_on_the_guest_μB": 1.41, "highest_filled_orbital": {"eV": 0.71, "percent_on_the_guest": 29}, "lowest_empty_orbital": {"eV": 2.85, "percent_on_the_guest": 45}}, "-1": {"nearest_atoms_Å": {"N": [2.12, 2.12, 2.14, 2.15]}, "guest_off_its_site_Å": 0.06, "largest_move_of_a_host_atom_Å": 0.32, "the_cell's_moment_μB": 2, "moment_on_the_guest_μB": 1.13, "highest_filled_orbital": {"eV": 1.65, "percent_on_the_guest": 41}, "lowest_empty_orbital": {"eV": 3.42, "percent_on_the_guest": 52}}, "-2": {"nearest_atoms_Å": {"N": [2.15, 2.16, 2.16, 2.37]}, "guest_off_its_site_Å": 0.28, "largest_move_of_a_host_atom_Å": 0.5, "the_cell's_moment_μB": 1, "moment_on_the_guest_μB": 0.65, "highest_filled_orbital": {"eV": 2.11, "percent_on_the_guest": 48}, "lowest_empty_orbital": {"eV": 3.99, "percent_on_the_guest": 58}}, "-3": {"nearest_atoms_Å": {"N": [2.17, 2.3, 2.31, 2.37]}, "guest_off_its_site_Å": 0.37, "largest_move_of_a_host_atom_Å": 0.63, "the_cell's_moment_μB": 0, "highest_filled_orbital": {"eV": 2.57, "percent_on_the_guest": 56}, "lowest_empty_orbital": {"eV": 6.46, "percent_on_the_guest": 5}}}}, "DD-RSH-CAM": {"moments_and_shares": "Hirshfeld's and Voronoi's, in our DFT code", "nearest_atoms_of_the_replaced_atom_Å": {"N": [1.89, 1.89, 1.89, 1.9]}, "by_charge": {"+2": {"nearest_atoms_Å": {"N": [1.95, 1.95, 1.98, 2.02]}, "guest_off_its_site_Å": 0.11, "largest_move_of_a_host_atom_Å": 0.19, "the_cell's_moment_μB": 1, "moment_on_the_guest_μB": 0.33, "highest_filled_orbital": {"eV": -0.24, "percent_on_the_guest": 15}, "lowest_empty_orbital": {"eV": 2.49, "percent_on_the_guest": 35}}, "+1": {"nearest_atoms_Å": {"N": [1.98, 2.04, 2.04, 2.04]}, "guest_off_its_site_Å": 0.08, "largest_move_of_a_host_atom_Å": 0.18, "the_cell's_moment_μB": 2, "moment_on_the_guest_μB": 0.84, "highest_filled_orbital": {"eV": 0.15, "percent_on_the_guest": 22}, "lowest_empty_orbital": {"eV": 3.0, "percent_on_the_guest": 37}}, "0": {"nearest_atoms_Å": {"N": [2.07, 2.07, 2.07, 2.09]}, "guest_off_its_site_Å": 0.01, "largest_move_of_a_host_atom_Å": 0.18, "the_cell's_moment_μB": 3, "moment_on_the_guest_μB": 1.5, "highest_filled_orbital": {"eV": 0.48, "percent_on_the_guest": 22}, "lowest_empty_orbital": {"eV": 4.05, "percent_on_the_guest": 46}}, "-1": {"nearest_atoms_Å": {"N": [2.12, 2.12, 2.14, 2.16]}, "guest_off_its_site_Å": 0.06, "largest_move_of_a_host_atom_Å": 0.33, "the_cell's_moment_μB": 2, "moment_on_the_guest_μB": 1.26, "highest_filled_orbital": {"eV": 1.5, "percent_on_the_guest": 35}, "lowest_empty_orbital": {"eV": 4.78, "percent_on_the_guest": 55}}, "-2": {"nearest_atoms_Å": {"N": [2.17, 2.17, 2.21, 2.37]}, "guest_off_its_site_Å": 0.23, "largest_move_of_a_host_atom_Å": 0.5, "the_cell's_moment_μB": 1, "moment_on_the_guest_μB": 0.75, "highest_filled_orbital": {"eV": 2.04, "percent_on_the_guest": 45}, "lowest_empty_orbital": {"eV": 5.55, "percent_on_the_guest": 61}}, "-3": {"nearest_atoms_Å": {"N": [2.18, 2.31, 2.32, 2.39]}, "guest_off_its_site_Å": 0.37, "largest_move_of_a_host_atom_Å": 0.65, "the_cell's_moment_μB": 0, "highest_filled_orbital": {"eV": 2.59, "percent_on_the_guest": 54}, "lowest_empty_orbital": {"eV": 7.37, "percent_on_the_guest": 4}}}}}, "structure": {"host": {"relaxed_in": "r²SCAN", "relaxed_by": "our DFT code", "cell": {"a": 3.107, "c": 4.979}, "sites": [["Al", "2b", "1/3", "2/3", 0], ["N", "2b", "1/3", "2/3", 0.3816]], "starting_structure": "a measured one from the Crystallography Open Database"}, "defect_in_r²SCAN": {"supercell_vectors_Å": [[7.768, 2.691, -4.979], [-1.554, 8.072, -4.979], [7.768, 2.691, 4.979]], "the_16_nearest_atoms_from_the_guest_by_charge_Å": {"+2": [["N", -1.7, -0.9, -0.5], ["N", -0.06, 1.93, -0.5], ["N", 1.69, -0.97, -0.5], ["N", -0.02, 0.01, 2.02], ["N", -0.02, 0.01, -2.91], ["Al", 1.57, -0.9, -2.44], ["Al", -1.61, -0.88, -2.44], ["Al", -0.04, 1.84, -2.44], ["Al", -1.58, -2.73, 0.14], ["Al", 1.55, -2.76, 0.14], ["Al", 1.58, 2.74, 0.14], ["Al", 3.16, 0.04, 0.14], ["Al", 1.58, -0.91, 2.61], ["Al", -1.63, -0.9, 2.61], ["Al", -0.03, 1.87, 2.61], ["Al", -1.66, 2.75, 0.15]], "+1": [["N", 0.0, 0.0, 2.02], ["N", 1.72, -0.99, -0.53], ["N", 0.0, 1.99, -0.53], ["N", -1.73, -0.99, -0.53], ["N", 0.0, 0.0, -2.91], ["Al", 0.0, 1.84, -2.43], ["Al", -1.59, -0.92, -2.43], ["Al", 1.59, -0.92, -2.43], ["Al", 1.6, 2.73, 0.11], ["Al", -1.57, -2.75, 0.11], ["Al", 3.17, 0.02, 0.11], ["Al", 1.57, -2.75, 0.11], ["Al", 0.0, 1.84, 2.58], ["Al", -1.59, -0.92, 2.58], ["Al", -1.6, 2.73, 0.11], ["Al", -3.17, 0.02, 0.11]], "0": [["N", -1.72, -0.99, -0.66], ["N", 1.72, -0.99, -0.66], ["N", 0.0, 1.99, -0.66], ["N", 0.0, 0.0, 2.11], ["N", 0.0, 0.0, -3.07], ["Al", 1.58, -0.91, 2.52], ["Al", 0.0, 1.82, 2.52], ["Al", -1.58, -0.91, 2.52], ["Al", -1.57, -0.91, -2.53], ["Al", 0.0, 1.82, -2.53], ["Al", 1.57, -0.91, -2.53], ["Al", 1.58, 2.72, 0.01], ["Al", -1.57, -2.72, 0.01], ["Al", 3.15, 0.0, 0.01], ["Al", 1.57, -2.73, 0.01], ["Al", -1.58, 2.72, 0.01]], "-1": [["N", -0.1, 2.05, -0.63], ["N", -1.82, -0.96, -0.63], ["N", 1.77, -1.05, -0.65], ["N", -0.06, 0.02, 2.16], ["N", -0.05, 0.02, -3.04], ["Al", 1.53, -0.9, -2.48], ["Al", -0.07, 1.83, -2.47], ["Al", 1.51, -0.89, 2.54], ["Al", -1.63, -0.88, -2.47], ["Al", 3.09, 0.0, 0.03], ["Al", 1.49, 2.72, 0.03], ["Al", 1.53, -2.71, 0.03], ["Al", -1.62, -2.67, 0.03], ["Al", -0.07, 1.82, 2.54], ["Al", -1.63, -0.88, 2.54], ["Al", -1.64, 2.74, 0.04]], "-2": [["N", 0.14, -0.11, 2.15], ["N", 0.11, 1.91, -1.02], ["N", -1.62, -1.08, -1.01], ["N", 1.88, -1.11, -0.98], ["Al", 0.11, 1.71, 2.24], ["Al", -1.45, -0.99, 2.25], ["Al", -1.43, 2.58, -0.29], ["Al", -2.97, -0.09, -0.29], ["Al", 1.72, -1.02, 2.25], ["Al", 1.65, 2.58, -0.3], ["Al", -1.43, -2.75, -0.3], ["Al", 3.22, -0.11, -0.3], ["Al", 1.69, -2.77, -0.3], ["Al", 0.11, 1.69, -2.84], ["Al", -1.43, -0.98, -2.83], ["N", -1.44, 2.61, 1.62]], "-3": [["N", -0.06, -0.06, 2.17], ["N", -0.07, 2.01, -1.13], ["N", 1.72, -1.07, -1.13], ["N", -1.82, -1.05, -1.11], ["Al", -0.06, 1.75, 2.11], ["Al", 1.52, -0.95, 2.13], ["Al", -1.63, -0.95, 2.13], ["Al", 1.46, 2.6, -0.38], ["Al", 3.01, -0.05, -0.38], ["Al", -1.59, 2.63, -0.39], ["Al", 1.49, -2.7, -0.38], ["Al", -1.59, -2.68, -0.38], ["Al", -3.13, -0.05, -0.39], ["Al", -0.06, 1.74, -2.92], ["Al", 1.49, -0.94, -2.92], ["N", 1.5, 2.66, 1.53]]}}}, "notes": {"on all the methods": ["Charges from +3 to −3 were calculated, in a supercell of 64 atoms whose images lie 9.6 Å apart. There, at one mean-value k-point, away from Γ, VASP relaxed 70 defect structures with PBEsol, and then, with r²SCAN, the best at each charge that the defect held. A relaxation stops, often at its first step in the second functional, once it is predicted to gain under 4 meV more in the first or 8 meV in the second (16 after its first step), and that gain is counted. One that runs out of steps may have up to 50 meV left. The size correction (after Kumagai and Oba) uses a static permittivity of 7.8 to 9.2 by axis. Of the structures in PBEsol, 36 began from random distortions, at charges of +3, +2, +1, 0, −1, −2 and −3. Where PBEsol left other forms near the best there, the lowest few were relaxed in r²SCAN too. Last, three in PBEsol began from the best structure of a nearby charge. That stage found no clearly lower state that is counted. Since the first supercell's size can decide between close structures, three more of them, at charges of −2 and −3, were relaxed in r²SCAN in a larger one too. No clearly lower state came of that.", "Only the nearest neighbours are listed, so longer bonds may be left out.", "Every value leaves out spin–orbit coupling, which in r²SCAN hardly changes the host's gap.", "The host was relaxed with its symmetry kept. On a coarser k-mesh that both codes took, VASP's gap with the supercell's PAW files differs from our DFT code's in HSE06 by −0.013 eV (−0.2%), and in DD-RSH-CAM by −0.056 eV (−0.9%). The conduction-band bottom is set by our DFT code's gap, so depths below it from VASP's cells would change by as much against VASP's own.", "DD-RSH-CAM's share of exact exchange comes from the electronic permittivity in r²SCAN, and wasn't made self-consistent. Fitted to the screening in the random-phase approximation on r²SCAN's bands, its inverse range is 1.43 Å⁻¹.", "The search can still miss a lower structure. In 91 settled defects of a random sample, twelve further random starting structures at each charge that they held lowered the least energy at some Fermi level by over 0.1 eV in 11, in r²SCAN's first supercell. The median of those falls was 0.4 eV (17% of the gap), and the largest 1.9 eV. Counting unstable charges too, 27 of 424 states fell by over 0.1 eV. This record's values include no such further random structures.", "To scale any error here, 0.1 eV is 1.8% of this crystal's gap in HSE06. The tests and other runs of ours that the methods' notes cite mostly used earlier builds of the programs."], "on r²SCAN": ["Aligned by the mean electrostatic potential, HSE06's valence-band top lies 0.65 eV below r²SCAN's, and its conduction-band bottom 0.04 eV above r²SCAN's, whose gap is 4.91 eV with the supercell's settings. Unless it is said below, a deep level stays put while those edges move, so its depth changes by that edge's shift.", "With r²SCAN, VASP also relaxed the states that are stable or nearly so in a larger supercell, of 156 atoms whose images lie 12.3 Å apart, and corrected them likewise. That changed their energies by −0.14 eV at +3, −0.01 eV at +2, −0.04 eV at +1, +0.01 eV at 0, +0.02 eV at −1, +0.02 eV at −2 and +0.04 eV at −3. The results include those changes, while the structures and the relaxation that follows a capture are the first cell's. Any other charge takes the change of the nearest one that was repeated. Counting from the valence-band top, the first cell alone gave (+2/+1) at 0.51 eV; (+1/0) at 1.38 eV; (0/−1) at 2.77 eV; (−1/−2) at 3.75 eV; (−2/−3) at 4.42 eV.", "At a charge of −1, with two unpaired electrons and 63% of the atoms' spin on one Pd, it has 4 N at 2.15 Å, where Al had 4 N at 1.89 Å. At a charge of −2, with one unpaired electron and 69% of the atoms' spin on one Pd, it has 4 N at 2.16 to 2.39 Å, where Al had 4 N at 1.89 Å, and lies 0.3 Å off the site. At a charge of 0, with three unpaired electrons and 55% of the atoms' spin on one Pd, it has 4 N at 2.10 Å, where Al had 4 N at 1.89 Å. At a charge of +1, with two unpaired electrons and 49% of the atoms' spin on one Pd, it has 4 N at 2.02 to 2.06 Å, where Al had 4 N at 1.89 Å. At a charge of −3, it has 4 N at 2.18 to 2.37 Å, where Al had 4 N at 1.89 Å, and lies 0.4 Å off the site.", "At a charge of 0 the defect can capture an electron from the conduction-band bottom, which frees 2.82 eV. The atoms then move, by 1.1 amu^½ Å in mass-weighted distance, and give 0.54 eV to phonons, so the emission peaks at 2.27 eV. Of that relaxation, 0.24 eV is the correction for the cell's size, mostly for the ions' polarisation beyond it. The motion and its forces are only those within the cell. By the forces that set off that motion, the phonons' mean energy is 85 meV, and so the Huang–Rhys factor is 6.4. That makes the band 0.51 eV wide at half its height in the cold, and 0.52 eV at 300 K. The two states' parabolas cross 2.4 eV up, which is the classical barrier to capture without light. Any error in HSE06's gap passes into these energies. Stiff modes rule the phonons' mean energy, so the Huang–Rhys factor is a lower bound. This isn't the light of a transition within Pd's own d or f shells, which wasn't calculated. In our tests of an earlier version of this method in GaN, emission peaks were 0.15 to 0.9 eV too low, or 4 to 26% of its gap.", "Where Pd has a partly filled d or f shell, its levels are less sure, since r²SCAN misplaces such a shell.", "N₂ is taken as no richer than at 1000 K and 1 bar, and all else is at 0 K. With the Fermi level less than 0.18 eV below the conduction-band bottom its energy is below zero, so it would form until it had pushed the Fermi level back.", "At a charge of +3, where it isn't stable, the last carriers may be the band's own, which only so small a cell holds near the defect. The size correction reaches 2.5 eV in the first supercell, so the energy at a charge of +3 and −3 is less sure. The level (+2/+1) lies inside r²SCAN's own valence band, and would leave the gap if it moved with that edge to HSE06's. Its structure at a charge of +2 isn't described here, and may differ by bonds that are broken or made. HSE06 often makes so wide a gap too narrow, by a few tenths of an eV or, in the widest, by over 2 eV, so levels may lie further from one edge or both than is given, and one just inside the true gap may be missed. The edges' error also passes into the formation energies of charged states, and of those with a shallow or localised carrier.", "The chemical potentials rest on energies at 0 K in r²SCAN, by our DFT code, of the elements, the host and any competing phases, each relaxed within its symmetry and searched for lower magnetic states in small cells. Those phases were picked from lists of known and predicted crystals by earlier calculations and learned potentials' estimates, so one may have been missed. Unmeasured cells that seem to be only the host with a little of the guest weren't counted.", "The potentials depend on a compound of which our lists have no measured structure. If it isn't really so stable, the defect would usually cost less."], "on HSE06": ["Our DFT code then relaxed the perfect cell and seven of the defect's structures in HSE06, on the same lattice. The perfect cell's atoms hardly moved. The valence-band top and the gap of 5.60 eV are HSE06's by our DFT code for the crystal's own cell, whose atoms were relaxed likewise, but on a k-mesh and with its symmetry kept. That hardly changed the gap.", "At each structure's end our DFT code searched for a lower electronic state, with the net spin free. The atoms were held in that search, so it can miss a state that is lower only once they have moved. For the states that count it found none more than 0.03 eV lower.", "With r²SCAN, VASP also relaxed the states that are stable or nearly so in a larger supercell, of 156 atoms whose images lie 12.3 Å apart, and corrected them likewise. That changed their energies by −0.14 eV at +3, −0.01 eV at +2, −0.04 eV at +1, +0.01 eV at 0, +0.02 eV at −1, +0.02 eV at −2 and +0.04 eV at −3. HSE06 wasn't run in that cell, and its energies at those charges are given the same changes. Any other charge takes the change of the nearest one that was repeated.", "As the Fermi level rises through the gap, the defect's charge goes from +2 to +1, then 0, then −1, then −2, then −3. (+2/+1) lies 0.15 eV above the valence-band top and 5.44 eV below the conduction-band bottom. (+1/0) lies 1.13 eV above the valence-band top and 4.46 eV below the conduction-band bottom. (0/−1) lies 2.48 eV above the valence-band top and 3.12 eV below the conduction-band bottom. (−1/−2) lies 3.53 eV above the valence-band top and 2.07 eV below the conduction-band bottom. (−2/−3) lies 4.37 eV above the valence-band top and 1.23 eV below the conduction-band bottom.", "Counting from the valence-band top, the study from r²SCAN's energies, in the same gap, has (+2/+1) at 0.48 eV; (+1/0) at 1.42 eV; (0/−1) at 2.78 eV; (−1/−2) at 3.75 eV; (−2/−3) at 4.44 eV.", "At a charge of −1, with two unpaired electrons and 56% of the atoms' spin on one Pd, it has 4 N at 2.12 to 2.15 Å, where Al had 4 N at 1.89 Å. At a charge of 0, with three unpaired electrons and 47% of the atoms' spin on one Pd, it has 4 N at 2.07 Å, where Al had 4 N at 1.89 Å. At a charge of −2, with one unpaired electron and 64% of the atoms' spin on one Pd, it has 4 N at 2.15 to 2.37 Å, where Al had 4 N at 1.89 Å, and lies 0.3 Å off the site. At a charge of +1, with two unpaired electrons and 40% of the atoms' spin on one Pd, it has 4 N at 1.99 to 2.04 Å, where Al had 4 N at 1.89 Å. At a charge of −3, it has 4 N at 2.17 to 2.37 Å, where Al had 4 N at 1.89 Å, and lies 0.4 Å off the site.", "The defect's own relaxation in HSE06 gained 0.06 eV at +3, 0.03 eV at +2, 0.02 eV at +1, 0.01 eV at 0, 0.01 eV at −1, 0.02 eV at −2 and 0.01 eV at −3.", "At a charge of 0 the defect can capture an electron from the conduction-band bottom, which frees 3.12 eV. The atoms then move, by 0.9 amu^½ Å in mass-weighted distance, and give 0.58 eV to phonons, so the emission peaks at 2.54 eV. Of that relaxation, 0.26 eV is the correction for the cell's size, mostly for the ions' polarisation beyond it. The motion and its forces are only those within the cell. By the forces that set off that motion, the phonons' mean energy is 85 meV, and so the Huang–Rhys factor is 6.8. That makes the band 0.52 eV wide at half its height in the cold, and 0.54 eV at 300 K. The two states' parabolas cross 2.8 eV up, which is the classical barrier to capture without light. Any error in HSE06's gap passes into these energies. Stiff modes rule the phonons' mean energy, so the Huang–Rhys factor is a lower bound. This isn't the light of a transition within Pd's own d or f shells, which wasn't calculated. This hybrid's light, as it's calculated here, wasn't checked against measurement.", "Where Pd has a partly filled d or f shell, its levels are less sure, since its starting structures and spins come from semilocal functionals, and a hybrid too can misplace such a shell. That near the valence-band top, and at so high a charge, (+2/+1) may not lie in the gap at all, given the error of the correction for the cell's size.", "HSE06 often makes so wide a gap too narrow, by a few tenths of an eV or, in the widest, by over 2 eV, so levels may lie further from one edge or both than is given, and one just inside the true gap may be missed."], "on DD-RSH-CAM": ["Our DFT code then relaxed the perfect cell and seven of the defect's structures in DD-RSH-CAM, on the same lattice. The perfect cell's atoms hardly moved. The valence-band top and the gap of 6.40 eV are DD-RSH-CAM's by our DFT code for the crystal's own cell, whose atoms were relaxed likewise, but on a k-mesh and with its symmetry kept. That hardly changed the gap. DD-RSH-CAM's share of exact exchange falls from 100% at short range to 24% at long range, which is the inverse of the crystal's electronic permittivity, and is half way between at 0.3 Å.", "At each structure's end our DFT code searched for a lower electronic state, with the net spin free. The atoms were held in that search, so it can miss a state that is lower only once they have moved. For the states that count it found none more than 0.03 eV lower.", "With r²SCAN, VASP also relaxed the states that are stable or nearly so in a larger supercell, of 156 atoms whose images lie 12.3 Å apart, and corrected them likewise. That changed their energies by −0.14 eV at +3, −0.01 eV at +2, −0.04 eV at +1, +0.01 eV at 0, +0.02 eV at −1, +0.02 eV at −2 and +0.04 eV at −3. DD-RSH-CAM wasn't run in that cell, and its energies at those charges are given the same changes. Any other charge takes the change of the nearest one that was repeated.", "As the Fermi level rises through the gap, the defect's charge goes from +2 to +1, then 0, then −1, then −2, then −3. (+2/+1) lies 0.54 eV above the valence-band top and 5.86 eV below the conduction-band bottom. (+1/0) lies 1.46 eV above the valence-band top and 4.94 eV below the conduction-band bottom. (0/−1) lies 2.97 eV above the valence-band top and 3.43 eV below the conduction-band bottom. (−1/−2) lies 4.17 eV above the valence-band top and 2.22 eV below the conduction-band bottom. (−2/−3) lies 5.20 eV above the valence-band top and 1.19 eV below the conduction-band bottom.", "Counting from the valence-band top, the study from r²SCAN's energies, in HSE06's gap of 5.6 eV, has (+2/+1) at 0.48 eV; (+1/0) at 1.42 eV; (0/−1) at 2.78 eV; (−1/−2) at 3.75 eV; (−2/−3) at 4.44 eV. That puts (+2/+1) 5.11 eV, (+1/0) 4.17 eV, (0/−1) 2.82 eV, (−1/−2) 1.85 eV and (−2/−3) 1.16 eV below HSE06's conduction-band bottom.", "At a charge of −1, with two unpaired electrons and 63% of the atoms' spin on one Pd, it has 4 N at 2.12 to 2.16 Å, where Al had 4 N at 1.89 Å. At a charge of 0, with three unpaired electrons and 50% of the atoms' spin on one Pd, it has 4 N at 2.07 Å, where Al had 4 N at 1.89 Å. At a charge of −2, with one unpaired electron and 73% of the atoms' spin on one Pd, it has 4 N at 2.17 to 2.37 Å, where Al had 4 N at 1.89 Å. At a charge of +1, with two unpaired electrons and 39% of the atoms' spin on one Pd, it has 4 N at 1.98 to 2.04 Å, where Al had 4 N at 1.89 Å. At a charge of −3, it has 4 N at 2.18 to 2.39 Å, where Al had 4 N at 1.89 Å, and lies 0.4 Å off the site.", "The defect's own relaxation in DD-RSH-CAM gained 0.08 eV at +3, 0.05 eV at +2, 0.02 eV at +1, 0.01 eV at 0, 0.02 eV at −1, 0.04 eV at −2 and 0.01 eV at −3.", "At a charge of 0 the defect can capture an electron from the conduction-band bottom, which frees 3.43 eV. The atoms then move, by 0.9 amu^½ Å in mass-weighted distance, and give 0.62 eV to phonons, so the emission peaks at 2.81 eV. Of that relaxation, 0.27 eV is the correction for the cell's size, mostly for the ions' polarisation beyond it. The motion and its forces are only those within the cell. By the forces that set off that motion, the phonons' mean energy is 86 meV, and so the Huang–Rhys factor is 7.2. That makes the band 0.55 eV wide at half its height in the cold, and 0.57 eV at 300 K. The two states' parabolas cross 3.2 eV up, which is the classical barrier to capture without light. Any error in DD-RSH-CAM's gap passes into these energies. Stiff modes rule the phonons' mean energy, so the Huang–Rhys factor is a lower bound. This isn't the light of a transition within Pd's own d or f shells, which wasn't calculated. This hybrid's light, as it's calculated here, wasn't checked against measurement.", "Where Pd has a partly filled d or f shell, its levels are less sure, since its starting structures and spins come from semilocal functionals, and a hybrid too can misplace such a shell.", "The search can miss holes that are trapped on separate anions, and the hybrid was given a further start for them only where its notes say so, on one choice of atoms. So a state with several holes may lie lower than any here, by some tenths of an eV or more, which would move or add levels on the valence band's side."]}, "run_times": ["HSE06 single point, with a search for lower states, in our DFT code, 2 runs (64 atoms): 76 to 478 s each on 8 vCPUs (AMD EPYC, Intel Xeon).", "HSE06 relaxation, with a search for lower states, in our DFT code (64 atoms): 37 s on 8 vCPUs (AMD EPYC).", "HSE06 band edges of the host in our DFT code, 2 runs (4 atoms): 5 to 7 s each on 16 vCPUs (AMD EPYC, Intel Xeon).", "HSE06 relaxation of the host's own cell in our DFT code (4 atoms): 16 s on 8 vCPUs (Intel Xeon).", "HSE06 relaxation, with a search for lower states, in our DFT code, 7 runs (64 atoms): 12 to 28 s each on one H200.", "DD-RSH-CAM single point, with a search for lower states, in our DFT code, 2 runs (64 atoms): 127 to 795 s each on 8 vCPUs (AMD EPYC, Intel Xeon).", "DD-RSH-CAM relaxation, with a search for lower states, in our DFT code (64 atoms): 60 s on 8 vCPUs (AMD EPYC).", "DD-RSH-CAM band edges of the host in our DFT code (4 atoms): 6 s on 16 vCPUs (AMD EPYC).", "DD-RSH-CAM relaxation of the host's own cell in our DFT code (4 atoms): 20 s on 8 vCPUs (Intel Xeon).", "DD-RSH-CAM relaxation, with a search for lower states, in our DFT code, 7 runs (64 atoms): 20 to 40 s each on one H200.", "HSE06 single point of a reference in our DFT code, 2 runs (1 atoms): 12 to 34 s each on 8 vCPUs (AMD EPYC, Intel Xeon).", "r²SCAN single point, with a search for lower states, in our DFT code, 7 runs (64 atoms): 32 to 97 s each on 8 vCPUs (AMD EPYC, Intel Xeon).", "r²SCAN single point of a reference in our DFT code, 2 runs (1 atoms): 3 s each on 8 vCPUs (AMD EPYC).", "G₀W₀ of the host in our DFT code (4 atoms): 4 s on 16 vCPUs (AMD EPYC).", "G₀W₀ of a doped supercell in our DFT code (64 atoms): 36 s on 16 vCPUs (Intel Xeon)."]}